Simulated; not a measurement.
{"what": "Modifying a surface, as before an etch: added HF, on bare tetragonal SrTiO₃(001), SrO-ended", "coverage": "6 HF molecules in the cell, which is 5.0 per nm², or 3/2 for each (1×1) cell of the unreconstructed face (a tetragonal cell, with twice the cubic one's area)", "series": "The coverage changes, through 1, 3, 6, 9, 12 and 18 in the cell.", "method": "Plane-wave PAW DFT in our DFT code, with a smooth cutoff centred on 570 eV, a Γ-centred 2×2 mesh, a dipole correction, and Gaussian smearing of 0.02 eV, extrapolated to zero. Slabs and gases were relaxed in r²SCAN+rVV10. RPBE, rev-vdW-DF2 and HSE06 are single points on the r²SCAN+rVV10 structures and lattice, and of those only rev-vdW-DF2 has dispersion. The cell keeps the untreated lattice, so a modified layer can be strained. Energies have no zero-point, thermal or spin–orbit terms, and none is a barrier. Each slab's energy had a search for lower electronic states, spin-polarised ones included (a lighter one in HSE06). Each gas is the lowest of a few shapes, in each functional's own lowest spin, which needn't be the measured ground state.", "starting_surface": "Sr₂₄Ti₁₆O₅₆, over 121.1 Å². The slab was cut from the bulk crystal, with 5 planes, of which the lowest 2 are held. Its back is bare and relaxed. This slab is the plain cut of the crystal's low-temperature form, and leaves out any reconstruction of the real face.", "search": "Basin hopping with short anneals, on the learned potentials PET-MAD-XS and PET-MAD-S (1.6), which have no spin, tried 13,875 structures, with the added atoms on the surface, in its bonds and beneath it. From the lowest, 200 more were tried on another learned potential. The lowest structures at a lower coverage (repeated at other sites) and with other added elements were also tried here, first on a learned potential. The surface's own atoms could move, but none was added or lost. A structure didn't count if a molecule had come off (but for a hydride that hydrogen bonds hold), if two like added atoms had bonded, if one lay among the held atoms, or if it stood over 6 Å above the starting top. DFT calculated 20 of them and relaxed 17, with PET-MAD-S choosing the optimiser's steps. The lowest in this cell needn't be the real surface's form, nor one that it can reach.", "known_errors": "This surface's values haven't been checked against measurements. On elemental metals, r²SCAN+rVV10 overbound 14 measured adatoms by a mean 12% of their bonds (0.41 eV), and RPBE erred by 5%. Against nine measured enthalpies of reactions among main-group gases, the bare electronic energies were off by a mean 2% (0.16 eV) in r²SCAN+rVV10, 8% in RPBE, 5% in rev-vdW-DF2 and 2% in HSE06. Against four of tungsten's fluorides, which also lack spin–orbit coupling, r²SCAN+rVV10 overbound by a mean 7% (0.9 eV). Removal energies haven't been checked against measurements, and aren't etch rates. They can jump by several eV between coverages, with how well the hole heals. Of about 1,600 whose remaining atoms another calculation also reached, a fifth were over 10% lower with the rest in its lowest known form. RPBE's removal energies can be far below the others'. In one test each on Si, TiN and HfO₂, relaxing the slabs in RPBE at its own volume raised them by 1, 5 and 19% (up to 0.65 eV), which closed under a fifth of that difference. A second search, twice as hard and from another seed, ended over 0.05 eV a cell above or below the first in 3 of 78 plain overlayers, and in 33 of 76 rebuilt layers. Those 33 differed by a median 3% of the mean reaction energy (0.04 eV), and four by over 10%. On the same structures and one k-point, VASP differed from our DFT code by a mean 0.7% in both 173 reaction energies (0.01 eV) and 100 removal energies (0.03 eV). Lower structures can still have been missed. A rebuilt layer's shift of levels depends on the structure that its search ended in, which all the methods share. In 76 such layers a second search moved it by a mean 22% (0.24 eV) in r²SCAN+rVV10, and by up to 2 eV, with a change of sign. It moved 78 plain overlayers' shifts by a mean 4%, and seven of those by 0.05 to 0.5 eV.", "lowest_structure_in_r²SCAN+rVV10": "Back bonds broken in the cell: 7. Added atoms that lie beneath a neighbour, other than H on N, O or a halogen: 0. Atoms other than H, N, O, S and halogens that lie over 1.2 Å from the starting places that they best match: 1 Sr (up to 2.1 Å; 1 lifted by over 1.5 Å, and at most 1.9). Still whole: 0 of the 6 HF. A structure with no broken back bond, and no added atom beneath a neighbour, is within 0.01 eV for each added atom, which is too near to rank.", "reaction_energies_eV (negative is downhill)": [{"reaction": "HF(g) → HF(surface, split or whole)", "mean_from_the_starting_surface": {"r²SCAN+rVV10": -2.02, "RPBE": -1.62, "rev-vdW-DF2": -1.86, "HSE06": -1.86}, "methods_on_its_sign": "they agree", "mean_from_3_to_6_in_the_cell": {"r²SCAN+rVV10": -1.81, "RPBE": -1.4, "rev-vdW-DF2": -1.64, "HSE06": -1.65}}], "taking_off_an_atom": {"about": "The energy to take one atom of the surface into the gas, alone or with ligands from within 5 Å. PET-MAD-S ranked up to 12 unlike atoms that have enough within that reach, mostly with only their own and the nearest others, and DFT relaxed what the easiest of those left behind. That had no further search, so each value is an upper bound on its reaction's energy in this cell. A lone atom was taken from a modified site. Bonds and moves are net changes, since a like atom can drop into the hole. Only these products were tried.", "from_this_surface": [{"leaves_as": "SrF₂(g)", "its_unpaired_electrons_in_r²SCAN+rVV10": 0, "energy_eV": {"r²SCAN+rVV10": 4.39, "RPBE": 3.15, "rev-vdW-DF2": 4.02, "HSE06": 3.8}, "methods_on_the_sign": "they agree", "bonds_cut": {"Sr–O": 4, "Sr–F": 3}, "net_bonds_gained_by_the_rest": {"Sr–O": 3}, "its_ligands": "It had 1 of its 2 ligands, and took 1 from other atoms.", "atoms_tried": 7, "largest_move_of_the_rest_Å": 1.75}, {"leaves_as": "H₂O(g)", "its_unpaired_electrons_in_r²SCAN+rVV10": 0, "energy_eV": {"r²SCAN+rVV10": 1.37, "RPBE": 0.92, "rev-vdW-DF2": 1.23, "HSE06": 1.19}, "methods_on_the_sign": "they agree", "bonds_cut": {"Ti–O": 1, "Sr–O": 2, "O–H": 1}, "net_bonds_gained_by_the_rest": {"Ti–F": 1}, "its_ligands": "It had 1 of its 2 ligands, and took 1 from other atoms.", "atoms_tried": 8, "largest_move_of_the_rest_Å": 2.24}]}, "the_modified_layer": {"about": "All in r²SCAN+rVV10, as means over each group. For the surface's own atoms, two numbers are the values before and after the modification. Bonds are judged by distance. A back bond joins two of the starting surface's atoms, other than H and terminal groups, and counts as broken once it's 25% longer or another atom has gone into it. ICOHP (more negative for a stronger covalent bond, and not a bond energy) and the bond order ICOBI come from our DFT code's own, still provisional projection, and compare only between bonds of the same elements. Bader's charges are left out where their basins are in doubt. Löwdin's depend on the projection, and show only trends. An H on an anion can lie near enough to Sr to count as bonded to it, here and in the removals, which is only a contact.", "added_atoms": [{"atoms": "6 F, bonded to 2 Sr", "height_over_those_Å": 1.05, "Bader_charge_e": -0.84, "Löwdin_charge_e": -0.76, "F–Sr": {"length_Å": 2.4, "range_Å": [2.31, 2.47], "ICOHP_eV": -1.02, "ICOBI": 0.12}}, {"atoms": "6 H, bonded to 1 O", "height_over_those_Å": 0.68, "Bader_charge_e": 0.62, "Löwdin_charge_e": 0.37, "H–O": {"length_Å": 0.982, "ICOHP_eV": -9.6, "ICOBI": 0.72}}], "lowest_and_highest_added_atom_over_the_starting_top_Å": [0.69, 2.05], "mean_distance_to_the_nearest_like_added_atom_Å": {"F": 3.05, "H": 3.29}, "the_surface's_atoms": [{"atoms": "6 O, bonded to 1 H of the added atoms", "rise_Å": 0.07, "Bader_charge_e": [-1.39, -1.38], "change_of_Löwdin_charge_e": 0.12, "back_bonds_an_atom": {"before": 3.8, "kept": 3.3, "broken": 0.5, "new": {"Sr": 0.8}}, "kept_back_bonds": {"to": "Sr, Ti", "length_Å": [2.505, 2.53], "ICOHP_eV": [-2.13, -1.41], "ICOBI": [0.345, 0.187]}}, {"atoms": "2 Sr, bonded to 1 F of the added atoms", "rise_Å": 0.18, "Bader_charge_e": [1.61, 1.64], "change_of_Löwdin_charge_e": 0.02, "back_bonds_an_atom": {"before": 7.0, "kept": 7.0, "new": {"O": 0.5}}, "kept_back_bonds": {"to": "O", "length_Å": [2.68, 2.721], "ICOHP_eV": [-0.64, -0.55], "ICOBI": [0.091, 0.067]}}, {"atoms": "3 Sr, bonded to 2 F of the added atoms", "rise_Å": 0.22, "Bader_charge_e": [1.61, 1.66], "change_of_Löwdin_charge_e": 0.04, "back_bonds_an_atom": {"before": 6.7, "kept": 6.7, "new": {"O": 0.7}}, "kept_back_bonds": {"to": "O", "length_Å": [2.676, 2.785], "ICOHP_eV": [-0.63, -0.49], "ICOBI": [0.09, 0.061]}}, {"atoms": "1 lifted Sr, bonded to 4 F of the added atoms", "rise_Å": 1.95, "Bader_charge_e": [1.61, 1.72], "change_of_Löwdin_charge_e": 0.08, "back_bonds_an_atom": {"before": 7.0, "kept": 0.0, "broken": 7.0, "new": {"O": 1.0}}}], "broken_back_bonds_in_the_cell": 7}, "levels_eV": {"about": "The edges are the highest filled and lowest empty levels on the mesh, from the vacuum over the top face. The whole slab's are often states of its untreated back, so the upper half's take only levels with a third or more of their weight above about the starting slab's middle, and can jump by 1 eV or more as a level crosses that share. They are a thin slab's, which may be surface states, and aren't the bulk's ionisation energy or electron affinity.", "edges": {"r²SCAN+rVV10": {"before": {"whole_slab": [-4.13, -1.73], "upper_half": [-4.13, -1.73]}, "after": {"whole_slab": [-6.46, -4.28], "upper_half": [-6.46, -3.98]}}, "HSE06": {"before": {"whole_slab": [-4.77, -1.25], "upper_half": [-4.77, -1.25]}, "after": {"whole_slab": [-7.18, -3.87], "upper_half": [-7.18, -3.58]}}}, "rise_of_the_vacuum_level_over_the_held_atoms'_potential": {"r²SCAN+rVV10": 2.59, "RPBE": 2.51, "rev-vdW-DF2": 2.44, "HSE06": 2.66}}, "other_structures": {"others_that_r²SCAN+rVV10_relaxed_to_within_0.01_to_0.2_eV_a_cell": 11, "some_with_other_sites_or_bonds (which needn't be the next lowest)": [{"r²SCAN+rVV10_energy_above_this_one_eV_a_cell": 0.1, "added_atoms": "6 F bonded to 2 Sr; 6 H bonded to 1 O. Broken bonds of the surface's own: 0."}]}, "structure": {"about": "Relaxed in r²SCAN+rVV10, in Cartesian Å, and without its 40 deepest atoms.", "cell": [[11.005, 0.0, 0.0], [0.0, 11.005, 0.0], [0.0, 0.0, 27.0]], "added": ["F 6.27 9.00 11.88", "F 10.23 9.01 11.88", "F 6.80 1.13 11.33", "F 9.69 1.14 11.33", "F 1.21 4.24 11.24", "F 4.24 4.18 11.21", "H 2.84 2.94 10.68", "H 5.26 5.23 10.60", "H 0.22 5.25 10.60", "H 8.27 2.31 10.54", "H 5.84 0.20 10.53", "H 10.65 0.20 10.53"], "others": ["Sr 8.24 10.18 11.59", "O 2.72 2.32 9.94", "O 5.73 5.78 9.93", "O 8.26 3.06 9.92", "O 10.76 5.79 9.92", "Sr 0.00 2.64 9.89", "Sr 5.54 2.64 9.85", "Sr 2.73 5.53 9.84", "O 0.28 10.90 9.84", "O 5.21 10.90 9.83", "Sr 5.51 8.30 9.82", "Sr 10.98 8.31 9.81", "O 2.75 8.24 9.78", "O 8.25 8.21 9.77", "Sr 8.25 5.59 9.69", "Sr 2.75 10.88 9.68", "O 4.09 4.16 8.11", "O 1.33 4.11 8.10", "Ti 8.25 8.31 7.97", "Ti 2.75 8.22 7.94", "O 6.88 1.38 7.94", "O 9.69 1.44 7.93", "O 6.83 4.10 7.90", "O 9.59 4.17 7.88", "Ti 8.26 2.70 7.87", "O 1.39 6.83 7.85", "Ti 2.76 2.73 7.85", "O 4.15 6.88 7.85", "Ti 5.52 5.50 7.84", "Ti 10.98 5.51 7.84", "O 9.65 9.65 7.82", "Ti 5.53 10.99 7.82", "Ti 10.98 10.99 7.82", "O 6.80 9.59 7.82", "O 1.41 1.36 7.81", "O 4.15 1.43 7.81", "O 1.36 9.62 7.81", "O 6.90 6.83 7.81", "O 4.09 9.67 7.80", "O 9.65 6.90 7.80", "Sr 11.00 2.75 5.98", "Sr 8.25 10.95 5.97", "O 2.74 2.87 5.97", "Sr 5.51 2.75 5.97", "Sr 8.25 5.56 5.97", "Sr 2.75 5.55 5.96", "Sr 5.50 8.25 5.96", "Sr 11.00 8.25 5.96", "Sr 2.75 10.94 5.96", "O 8.25 2.73 5.96", "O 5.46 5.43 5.94", "O 0.04 5.44 5.94", "O 10.98 0.04 5.92", "O 5.53 0.04 5.91", "O 2.74 8.23 5.88", "O 8.24 8.27 5.87"]}, "run_times": ["r²SCAN+rVV10 relaxation of the starting surface in our DFT code, with other functionals' single points (96 atoms): 449 s on 16 vCPUs (AMD EPYC).", "r²SCAN+rVV10 relaxations of a gas in our DFT code, with other functionals' single points, 3 runs (2 to 3 atoms): 457 to 1,851 s each on 8 vCPUs (AMD EPYC, Intel Xeon).", "relaxations with the treatment undone, on the learned potential PET-MAD-S (1.6): 81 s on 16 vCPUs (Intel Xeon).", "HSE06 single points in our DFT code, from r²SCAN+rVV10's states (96 atoms): 1,074 s on 32 vCPUs (Intel Xeon).", "basin hopping on the learned potentials PET-MAD-XS and PET-MAD-S (1.6), 2 runs (108 atoms): 3,056 to 3,301 s each on 16 vCPUs (AMD EPYC).", "random changes to structures, with no calculation: 11 s on 4 vCPUs (Intel Xeon).", "relaxations with a learned potential, and not DFT, 5 runs (108 atoms): 2 to 49 s each on one shared H100.", "r²SCAN+rVV10 relaxations of a coverage's candidates in our DFT code, with other functionals' single points (108 atoms): 3,945 s on 16 vCPUs (Intel Xeon).", "r²SCAN+rVV10 relaxations of the surfaces that products leave behind, in our DFT code, with other functionals' single points (105 atoms): 3,424 s on 16 vCPUs (Intel Xeon).", "HSE06 single points in our DFT code, from r²SCAN+rVV10's states (108 atoms): 102 s on one H100."]}